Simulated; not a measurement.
{"formula": "LaVO4", "space_group": "I4_1/amd", "property": "point defect", "of": {"defect": "La vacancy"}, "method": {"name": "r²SCAN supercell at one k-point, searched from several starting structures in PBEsol, corrected for its size, and set against HSE06's band edges", "program": "VASP 6.6.1, with our DFT code for the band edges and the permittivity, and pydefect 0.10.1 for the correction", "known_error": "This sort of defect wasn't checked systematically, but donors' levels deeper than 0.1 eV were 0.4 eV from measured ones on average, and anion vacancies' 0.6 eV; formation energies were 0.5 eV off for Schottky and Frenkel pairs, nearly all in halides, and a like calculation of neutral oxygen vacancies was 0.8 eV off."}, "notes": ["Charges from +3 to −3 were calculated, in a supercell of 48 atoms whose images lie 9.9 Å apart. There, at one mean-value k-point, away from Γ, VASP relaxed 34 defect structures with PBEsol, and then, with r²SCAN, the best at each charge that the defect held. A relaxation stops, often at its first step in the second functional, once it is predicted to gain under 4 meV more in the first or 8 meV in the second, and that gain is counted. One that runs out of steps may have up to 50 meV left. The size correction (after Kumagai and Oba) uses a static permittivity of 10.5 to 14.9 by axis.", "Only the nearest neighbours are listed, so longer bonds may be left out.", "The remaining notes are on the crystal's structure and ground state.", "In our tests on thirteen oxides of pentavalent V, the gap in r²SCAN was from 13% narrower than the measured one to 30% wider, and more often wider."], "caution": "Some of these results are doubtful; see the notes after them.", "values": {"stable_charges": null, "transition_levels": null, "formation_energy_with_fermi_level_at_valence_band_top_eV": null, "formation_energy_with_fermi_level_in_mid_gap_eV": null}, "structure": {"origin_choice": 2, "cell": {"a": 7.468, "c": 6.543}, "sites": [["La", "4a", 0, 0.75, 0.125], ["V", "4b", 0, 0.25, 0.375], ["O", "16h", 0, 0.0731, 0.2088]], "relaxed_in": "r²SCAN", "starting_structure": "a calculated one from the Materials Project"}, "ground_state": {"method": "r²SCAN", "program": "our DFT code", "energy_above_hull_meV_per_atom": 0, "magnetic_order": "none"}, "notes_on_the_results": {"notes": ["The band edges are HSE06's, by our DFT code, 4.6 eV apart. Aligned by the mean electrostatic potential, HSE06's valence-band top lies 0.67 eV below r²SCAN's, and its conduction-band bottom 0.49 eV above r²SCAN's, whose gap is 3.42 eV with the supercell's settings. Unless it is said below, a deep level stays put while those edges move, so its depth changes by that edge's shift.", "The defect's levels aren't settled, since at a charge of +3 the whole cell rearranged.", "The study goes on without counting those runs of the defect, so none of the numbers below is settled. The perfect crystal itself may gain by the distortion that one of the defect's states sets off. As the Fermi level rises through the gap, the defect's charge goes from +2 to +1, then 0, then −2, then −3. (+2/+1) lies 0.46 eV above the valence-band top and 4.12 eV below the conduction-band bottom. (+1/0) lies 1.15 eV above the valence-band top and 3.44 eV below the conduction-band bottom. (0/−2) isn't settled: it comes out 1.72 eV above the valence-band top and 2.86 eV below the conduction-band bottom, but would move towards the trapped hole's level by as much as that one is too deep, divided by its change of charge. The crossing (0/−3) doesn't depend on that, and lies 1.87 eV above the valence-band top. (−2/−3) lies 2.17 eV above the valence-band top and 2.41 eV below the conduction-band bottom: its hole traps itself on a pair of O that were 2.84 Å apart. That comes from the closed shell's own orbital, counted from the band edge, which avoids the self-interaction that spreads such a carrier. This level moves with that edge, so HSE06's shift is no part of its depth.", "At a charge of −3, its 8 nearest O (at first 2.47 to 2.55 Å away) move about 0.15 Å outwards. At a charge of 0, with one unpaired electron and 82% of the atoms' spin on two O, one O atom nearby moves 2.7 Å away from the site, and then has 1 V at 1.66 Å and 1 La at 2.52 Å, while 2 other O atoms move 2.0 to 2.5 Å towards the site, and two O have formed a bond of 1.36 Å. At a charge of +1, one O atom nearby moves 2.7 Å away from the site, and then has 1 V at 1.67 Å and 1 La at 2.51 Å, while 2 other O atoms move 2.0 to 2.5 Å towards the site, and 3 atoms have between them formed 2 O–O bonds of 1.46 Å. At a charge of +2, with one unpaired electron and 71% of the atoms' spin on two O, one O atom nearby moves 2.5 Å, into the empty site, and then has 2 O at 1.34 to 1.37 Å, while one other O atom moves 2.0 Å towards the site. At a charge of −2 the defect has the trapped hole. It is shared by two O, which close from 2.84 to 2.72 Å and hold 44% and 42% of its orbital.", "Formation energy, not settled: 4.53 eV with the Fermi level in mid-gap (4.19 eV at the valence-band top and −2.34 eV at the conduction-band bottom), under the conditions of growth that favour the defect most, with a chemical potential, counted from the element at 0 K, of −9.44 eV for La, in equilibrium with O₂ gas at 1000 K and 1 bar and solid V₂O₅ from the Materials Project. Under the conditions that favour it least, it costs 5.16 eV more. Where the energy is below zero, the defect would form until it had moved the Fermi level.", "At a charge of −2 the defect can capture an electron from the conduction-band bottom, which frees 2.41 eV. Its luminescence isn't settled, since its levels aren't, so these numbers are only for information. The atoms then move, by 2.3 amu^½ Å in mass-weighted distance, and give 0.67 eV to phonons, so the emission peaks at 1.74 eV. Of that relaxation, 0.23 eV is the correction for the cell's size, mostly for the ions' polarisation beyond it. The motion and its forces are only those within the cell. By the forces that set off that motion, the phonons' mean energy is 64 meV, and so the Huang–Rhys factor is 11. That makes the band 0.49 eV wide at half its height in the cold, and 0.53 eV at 300 K. The two states' parabolas cross 1.1 eV up, which is the classical barrier to capture without light. Any error in HSE06's gap passes into these energies.", "At a charge of +3, +1 and −1 at least one starting structure didn't settle, or rearranged the whole cell, and is left out. At a charge of −1 or above, the vacancy's holes can bond the anions around it in many ways. So further starting structures brought those anions together, or moved one towards the empty site. The most promising new structures, if any, were also relaxed in r²SCAN, and count where it finds them clearly lower. A still lower one isn't ruled out.", "These further numbers aren't settled. A state at a charge of +3 isn't counted, since the whole cell rearranged. If it is counted, then by r²SCAN's own states, at +3, +2, +1, 0, −1, −2 and −3, without the trapped one, (+3/+1) lies 0.52 eV above the valence-band top."]}, "run_times": {"this_property": ["Our DFT code, r²SCAN single point (12 atoms, 45 k-points): 4 s on 4 vCPUs (AMD EPYC).", "Our DFT code, HSE06 single point with band energies (12 atoms, 3×3×3 k-mesh, bands at 1 k-point): 13 s on 16 vCPUs (AMD EPYC).", "Our DFT code, r²SCAN single point with band energies (12 atoms, 5×5×5 k-mesh, bands at 4 k-points): 5 s on 4 vCPUs (AMD EPYC).", "Our DFT code, r²SCAN DFPT Γ-point phonons, permittivity and Born charges with their ground state (12 atoms, 45 k-points, further k-points of its own for the field's response): 10 s on 16 vCPUs (AMD EPYC).", "pydefect, finite-size charge corrections, 45 runs: 1 to 3 s each on 4 vCPUs, summing to 90 s.", "Its runs, timed or not, include those on the perfect crystal, and any on an element, but not those behind its hull of competing phases."]}}